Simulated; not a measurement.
{"formula": "Tl3ThF7", "space_group": "Cm", "property": "refractive index and optical absorption", "method": {"name": "r²SCAN by independent particles, moved to HSE06's gap, without excitons, local fields, phonons or spin–orbit coupling", "program": "dft", "known_error": "In our tests on 54 crystals with direct gaps over 1.2 eV, it missed the refractive index measured below the gap by 3% on average, while Abbe numbers were about a quarter too high, and absorption near the edge was often only half the measured."}, "notes": ["If p, d or f levels of Tl form a band edge, spin–orbit coupling mixes them, which can brighten a weak or forbidden transition, though not one that parity forbids, and can shrink the spread between polarisations.", "The onsets share the error of HSE06's gap. In our tests on ten halides of Tl or Pb, HSE06 without spin–orbit coupling missed the measured gap by 0.3 eV on average, either way.", "In our tests on five halides of Tl or Pb, HSE06's gap with the coupling was 0.4 to 1.0 eV narrower than the measured one.", "Coordinates of k are in the reciprocal axes of the conventional cell.", "The remaining notes are on the crystal's structure and ground state.", "Without spin–orbit coupling, the gap in r²SCAN of a halide of Tl or Pb is typically about 10% too narrow.", "With spin–orbit coupling a gap in r²SCAN is usually too narrow, so it needn't be nearer the real one than the gap without."], "caution": "Some of these results are doubtful; see the notes after them.", "values": {"refractive_index_at_long_wavelengths": 1.73, "electronic_permittivity": 2.99, "refractive_index_at_589_nm": 1.76, "refractive_index_at_589_nm_by_polarisation": {"nearly perpendicular to the bc plane": 1.73, "along b": 1.77, "at 3° from c": 1.78}, "birefringence_at_long_wavelengths": 0.042, "birefringence_at_589_nm": 0.05, "abbe_number": 32, "onset_of_direct_absorption_at_1_per_μm_eV": 5.4, "onset_above_band_gap_eV": 0.22, "onset_of_direct_absorption_at_10_per_μm_eV": 5.48, "direct_absorption_at_589_nm_per_μm": 0, "efficiency_of_an_ideal_solar_cell_0.5_μm_thick_by_direct_absorption_percent": 0.0}, "structure": {"cell": {"a": 8.57, "b": 8.52, "c": 7.136, "beta": 118.4}, "sites": [["Tl", "2a", 0, 0, 0], ["Tl", "4b", 0.0118, 0.2481, 0.477], ["Th", "2a", 0.4615, 0, 0.9438], ["F", "2a", 0.1521, 0, 0.7701], ["F", "2a", 0.3756, 0, 0.203], ["F", "2a", 0.607, 0, 0.7436], ["F", "4b", 0.1536, 0.3219, 0.1682], ["F", "4b", 0.3746, 0.2308, 0.7496]], "relaxed_in": "r²SCAN", "starting_structure": "a calculated one from the Alexandria database"}, "ground_state": {"method": "r²SCAN", "program": "dft", "energy_above_hull_meV_per_atom": 40, "magnetic_order": "none"}, "notes_on_the_results": {"notes": ["Every transition is moved up by 0.69 eV, which makes the least direct gap 5.40 eV, as in HSE06. The band gap in HSE06 is 5.19 eV, and without phonons nothing is absorbed between the two.", "The transition across r²SCAN's least direct gap, at a point near k = (0.9, 0.05, −0.24), is weak: its Kane energy 2|p|²/m is 0.98 eV, as a mean over polarisations. The first transition at that point whose mean Kane energy is 1 eV or more lies 0.05 eV higher. But absorption is strong just above that gap, so the transition across the least direct gap doesn't describe the edge.", "Some polarisation reaches 1 per μm at 5.40 eV, and at 5.50 eV all of them do, a spread of 0.10 eV. The first polarisation lies at 11° from c and the last nearly perpendicular to the bc plane, 88° apart.", "Up to 12 eV, the mean ε₂, smoothed by 0.1 eV, has peaks of 3.1 at 5.9 eV, 3.0 at 7.1 eV and 3.7 at 9.3 eV.", "Spin–orbit coupling, which is left out, narrows the least direct gap by 0.17 eV, and may move the onsets by as much.", "The remaining notes are on the crystal's structure and ground state.", "The crystal lies 40 meV per atom above another structure of this formula, one from the Materials Project in space group Cmcm."]}, "run_times": {"this_property": ["HSE06 single point with band energies (11 atoms, 3×3×3 k-mesh, bands at 7 k-points): 27 s on 16 vCPUs (Intel Xeon).", "r²SCAN single point with independent-particle optics (11 atoms, 80 k-points, 106 bands, k·p interpolation between the k-points): 1.9 min on 4 vCPUs (Intel Xeon).", "r²SCAN single point with independent-particle optics (11 atoms, 80 k-points, 1 k-point for the optics, 38 empty bands): 40 s on 4 vCPUs (Intel Xeon).", "Together these used 17 vCPU-minutes."]}}